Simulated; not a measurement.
{"formula": "ScCo4Sn2Ge4", "space_group": "I-42m", "property": "Bader charges", "method": {"name": "r²SCAN, with Bader's analysis of the density", "program": "our DFT code", "known_error": "In our tests on over 100 crystals, our DFT code's and VASP's mean charges of an element differed by 0.01 e in the median, and by about 0.3 e at most, in perchlorates, where our DFT code's match a calculation with all the electrons."}, "notes": ["A Bader charge is not an oxidation state: in a salt it's usually smaller, and in an alloy it also counts how the atoms share the space.", "Our own script averages the atoms' charges, and gives any maximum of the density on a bond between two like atoms of a non-metal or metalloid to those atoms.", "Electrons between the atoms, as in an electride, count as an atom's unless the density has a maximum there.", "The values leave out spin–orbit coupling.", "The remaining notes are on the crystal's structure and ground state.", "r²SCAN puts the magnetic metals Cr, Fe and Co too low in energy beside many of their compounds, so one that has been made can seem unstable, most of all where that element is among its competing phases. r²SCAN puts grey tin, the reference for Sn, about 0.1 eV per atom too far below white tin, the metal (against the real difference in Mehl et al., arXiv:2010.07168). So a metal's formation energy can be about 0.1 eV too high for each Sn atom, as our fit to measured intermetallics also finds, with a wide scatter. That changes its energy above the hull only where elemental Sn is a competing phase."], "values": {"mean_charges_e": {"Sc": 1.6, "Co": -0.4, "Sn": 0.31, "Ge": -0.15}, "mean_basin_volumes_Å3": {"Sc": 12.1, "Co": 13.0, "Sn": 19.9, "Ge": 17.7}}, "structure": {"cell": {"a": 6.482, "c": 8.317}, "sites": [["Sc", "2a", 0, 0, 0], ["Co", "8i", 0.1708, 0.1708, 0.4113], ["Sn", "4c", 0, 0.5, 0], ["Ge", "8i", 0.1688, 0.1688, 0.7028]], "relaxed_in": "r²SCAN", "starting_structure": "a calculated one from the Open Quantum Materials Database"}, "ground_state": {"method": "r²SCAN", "program": "our DFT code", "energy_above_hull_meV_per_atom": 86, "magnetic_order": "none"}, "run_times": {"this_property": ["Our DFT code, r²SCAN single point with Bader charges (11 atoms, 8×8×8 k-mesh): 56 s on 4 vCPUs (AMD EPYC)."]}}